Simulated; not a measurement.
{"formula": "Sc3FeIn3Ge2", "space_group": "P-62m", "property": "plasma frequency and Fermi velocity", "method": {"name": "r²SCAN", "program": "The DFT code and BoltzTraP2 26.3.1", "known_error": "In our tests on 28 metals, its plasma frequencies missed the measured ones by 13% in the median and were mostly too high, most of all in the magnets Fe and FeSn, at 1.7 and 2.6 times the measured."}, "notes": ["BoltzTraP2 interpolated the bands from 102 irreducible k-points. The sums over the Fermi surface are at 300 K, without spin–orbit coupling, averaged over magnetic domains. The plasma frequency is Drude's, unscreened. All electrons are taken to have one mean free path λ, which isn't calculated. Correlations that make electrons heavier are left out.", "These are the figures of the magnetic order that is given, and can change much with that order.", "The remaining notes are on the crystal's structure and ground state.", "r²SCAN puts the magnetic metals Cr, Fe and Co too low in energy beside many of their compounds, so one that has been made can seem unstable, most of all where that element is among its competing phases.", "r²SCAN can give a metal moments that are too large, or that the real one lacks, and can choose the wrong order."], "values": {"plasma_frequency_eV": 1.68, "rms_fermi_velocity_1e5_m_per_s": 2.11, "resistivity_times_mean_free_path_1e-16_ohm_m2": 38.7, "lowest_plasma_frequency_eV": 1.55, "highest_plasma_frequency_eV": 1.93, "resistivity_times_mean_free_path_along_best_axis_1e-16_ohm_m2": 30.2, "resistivity_times_mean_free_path_along_worst_axis_1e-16_ohm_m2": 45.1}, "structure": {"cell": {"a": 7.116, "c": 4.03}, "sites": [["Sc", "3f", 0.4012, 0, 0], ["Fe", "1a", 0, 0, 0], ["In", "3g", 0.7529, 0, 0.5], ["Ge", "2d", "1/3", "2/3", 0.5]], "relaxed_in": "r²SCAN", "starting_structure": "a calculated one from the Alexandria database"}, "ground_state": {"method": "r²SCAN", "program": "dft", "energy_above_hull_meV_per_atom": 117, "magnetic_order": "antiferromagnetic"}, "notes_on_the_results": {"notes": ["The plasma frequency is 1.55 eV in the ab plane and 1.93 along c, with a root mean square of 1.68. On their own k-mesh, these sums have 0.48 states per eV and atom at the Fermi level.", "The resistivity times λ is 45.1 × 10⁻¹⁶ Ω m² in the ab plane and 30.2 along c, with a harmonic mean of 38.7."]}, "run_times": {"this_property": ["r²SCAN single point with band energies, 3 runs (18 atoms, 245 k-points, spin-polarised): from 49 s (bands at 48 k-points) to 2.1 min (bands at 320 k-points) on 16 vCPUs (AMD EPYC), summing to 4.0 min.", "BoltzTraP2, band interpolation and Boltzmann transport, 2 runs (18 atoms, 16 bands): 3 s (48 irreducible k-points) and 3 s (102 irreducible k-points) on 4 vCPUs (Intel Xeon).", "Together these used 65 vCPU-minutes."]}}